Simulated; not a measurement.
{"formula": "Mn2ZrO6", "space_group": "C2/m", "property": "band gap", "method": {"name": "HSE06, without phonons or spin–orbit coupling", "program": "dft", "known_error": "In our tests on 44 magnetic insulators of 3d metals, HSE06 missed the measured gap, mostly an edge of absorption, by 0.7 eV on average, and was usually too wide."}, "notes": ["Whether the gap is direct is judged in the zone of the magnetic cell, which is twice as large as the crystal's primitive cell and folds its bands.", "The remaining notes are on the crystal's structure and ground state.", "r²SCAN+U can choose the wrong magnetic order, or give one to a crystal that really has none."], "values": {"band_gap_eV": 2.45, "gap_type": "indirect", "least_direct_gap_eV": 2.58, "sizes_of_the_largest_moments_within_atomic_spheres_μB": {"Mn": 2.55}}, "structure": {"cell": {"a": 9.414, "b": 3.642, "c": 6.558, "beta": 119.42}, "sites": [["Mn", "4i", 0.174, 0, 0.5959], ["Zr", "2a", 0, 0, 0], ["O", "4i", 0.025, 0, 0.7009], ["O", "4i", 0.2844, 0, 0.4086], ["O", "4i", 0.3534, 0, 0.8885]], "relaxed_in": "r²SCAN+U (U = 1.7 eV on Mn)", "starting_structure": "a calculated one from the Alexandria database"}, "ground_state": {"method": "r²SCAN+U", "program": "dft", "energy_above_hull_meV_per_atom": 76, "band_gap_eV": 1.4, "magnetic_order": "antiferromagnetic"}, "run_times": {"this_property": ["HSE06 single point with band energies (18 atoms, 36 k-points, bands at 6 k-points, spin-polarised): 34 s on 16 vCPUs (AMD EPYC)."]}}